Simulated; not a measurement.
{"title": "GaCl₃(g) → GaCl₂* + Cl*, at the two atoms of one dimer (bare As and bare As) on InAs(001)-β2(2×4)", "sort": "dissociative adsorption", "process": "epitaxy on InAs from the vapour, or its doping, pretreatment or contamination", "equation": "GaCl₃(g) → GaCl₂* + Cl*", "surface": "InAs(001)-β2(2×4): two As dimers on top and one in a trench. It is clean. The site is the two atoms of one dimer (As and As), which are bare. That dimer is a top one. In the equation, * marks a group on the surface.", "molecules": ["gallium trichloride"], "series": [{"series": "dissociative adsorption, as the crystal changes (reaction: GaCl₃(g) → GaCl₂* + Cl*; face: (001)-β2(2×4); cover of the other sites: none; at the two atoms of one dimer (bare As and bare As))", "what_changes": "the crystal", "here": "InAs"}, {"series": "dissociative adsorption, as the reaction changes (crystal: InAs; face: (001)-β2(2×4); cover of the other sites: none; at the two atoms of one dimer (bare As and bare As))", "what_changes": "the reaction", "here": "GaCl₃(g) → GaCl₂* + Cl*"}, {"series": "dissociative adsorption, as the face changes (reaction: GaCl₃(g) → GaCl₂* + Cl*; crystal: InAs; cover of the other sites: none)", "what_changes": "the face", "here": "(001)-β2(2×4), at the two atoms of one dimer (bare As and bare As)"}, {"series": "dissociative adsorption, as the site changes (reaction: GaCl₃(g) → GaCl₂* + Cl*; crystal: InAs; face: (001)-β2(2×4); cover of the other sites: none)", "what_changes": "the site", "here": "at the two atoms of one dimer (bare As and bare As)"}], "method": {"slab": "The slab has 7 atomic layers, and was built at the bulk's r²SCAN+rVV10 lattice constants. Its lowest two layers are held, as is the underside's ending of H on three dangling bonds in four. The top's reconstruction and cover were chosen, and weren't tested against others. For this record DFT relaxed all but the 56 held atoms of the slab's 124 (In₄₄As₅₆H₂₄), in a periodic cell of 17.20 by 17.20 Å at 90° (2.96 nm²) that is 27.5 Å high.", "dft": "Plane-wave PAW DFT in our DFT code, with a cutoff of 510 eV (around which the plane waves fade out), the single k-point (0.25, 0.25), Gaussian smearing of 0.02 eV and a dipole correction. Each gas is one molecule in a box, at the same cutoff. Structures were converged on r²SCAN+rVV10's own forces, to 0.03 eV/Å unless a doubt says otherwise, by our optimiser, in which a learned potential only chooses the next point. Each energy is then a single point with a search for lower electronic states, magnetic ones included. The values in HSE06-D3(BJ), rev-vdW-DF2 and RPBE are such single points on r²SCAN+rVV10's structures, and not those methods' own minima or saddles. RPBE has no dispersion term, so can put a state that dispersion binds, as it does a large adsorbed molecule, far too high.", "search": "Paths were searched with the potential PET-MAD (PET-MAD-S 1.6, learned from r²SCAN without spin), with D3(BJ) added. From 2 choices of reacting atoms it relaxed 112 poses with the bonds half made, tried to climb from 17 of them to saddles, and drove the bonds from 10 other starts, and found 17 paths, repeats included. 3 of the lowest paths were then tried in DFT. The record gives one that runs downhill from the gas if there is one, and otherwise the lowest, preferring those without side reactions. Each saddle has a negative curvature in DFT, and was followed down on both sides. A lower path, or another reaction altogether, may exist. Any barrier between the gas and the path's start wasn't searched for in DFT.", "zero_point_terms": "They are harmonic, from the vibrations of 10 atoms at and around the reacting bonds, with all the others held. Each is for r²SCAN+rVV10's own states, and needn't suit a method whose value is between others.", "warnings": "The optimiser's points go through the program's interface for dynamics, which can warn of a trajectory's energy whenever the search jumps to an unrelated structure. A real change of electronic state at a given structure shows against its single point, and is then listed as a doubt."}, "known_errors": ["This sort of step missed our check against measurements. Against 3 measured activation energies of hydrides' and HCl's sticking on Si(001) and Ge(001), with zero-point terms added and the lowest of our mechanisms for each, r²SCAN+rVV10 was off by 0.33 eV on average (98% of their mean size), and too low in each. On the same structures the error was 0.26 eV (77%) in HSE06-D3(BJ), 0.21 eV (62%) in rev-vdW-DF2, 0.19 eV (57%) in RPBE. An apparent activation energy of sticking is only a rough measure of the saddle's energy from the gas.", "In 94 random steps of this kind, a second search with two to four times the tries found a path more than 0.1 eV lower, or one with no barrier, in 6, where barriers averaged 1.0 eV. Six slower ones hadn't ended, and neither search can find a mechanism that wasn't among its routes.", "On our structures, mostly of non-metals, VASP's single points repeated 133 of r²SCAN+rVV10's barriers to 0.008 eV on average (1% of their mean size), and 159 reaction energies to 0.012 eV (1%). A finer k-mesh moved such values by under 0.01 eV on average (under 1%), and by 0.17 eV at most.", "Energies are electronic ones, extrapolated to no smearing, with no zero-point, thermal or entropy terms and no spin–orbit coupling. They hold for this slab and coverage, and the slab's size wasn't varied for this case."], "doubts": ["Some of these results are doubtful; see the notes after them."], "reacting_bonds": {"site_and_mechanism": "GaCl₂ goes to a surface As atom and Cl to the other", "bonds_to_form": ["Ga125–As4", "Cl126–As6"], "bonds_to_break": ["Ga125–Cl126"], "bonds_free_to_break_or_stay": ["As4–As6"]}, "outcome": "One saddle was found on the path.", "values": [{"quantity": "barrier", "definition": "The energy of the saddle less that of the path's start.", "eV": null}, {"quantity": "saddle's energy from the gas", "definition": "The energy of the saddle less that of the reactants apart. It's negative where the saddle lies below the gas's level.", "eV": null}, {"quantity": "reverse barrier", "definition": "The energy of the saddle less that of the path's end.", "eV": null}, {"quantity": "adsorption energy", "definition": "The energy of the path's start less that of the reactants apart. It's negative where the gas binds, before it reacts. Only places near the reacting sites were searched.", "eV": {"r²SCAN+rVV10": -1.76, "HSE06-D3(BJ)": -1.93, "rev-vdW-DF2": -1.49, "RPBE": -0.75}, "agreement": "The slab's 3 methods with dispersion agree on the sign, and span 0.44 eV, or 25% of r²SCAN+rVV10's value. RPBE, without dispersion, has the same sign as r²SCAN+rVV10.", "zero_point_term_to_add_eV": {"r²SCAN+rVV10": 0.02}}, {"quantity": "reaction energy", "definition": "The energy of the path's end less that of the reactants apart. It's negative where the step releases energy. The product is the minimum in which this path ends, and may not be the lowest.", "eV": {"r²SCAN+rVV10": 0.29, "HSE06-D3(BJ)": 0.13, "rev-vdW-DF2": 0.21, "RPBE": 0.91}, "agreement": "The slab's 3 methods with dispersion agree on the sign, and span 0.16 eV, or 55% of r²SCAN+rVV10's value. RPBE, without dispersion, has the same sign as r²SCAN+rVV10.", "zero_point_term_to_add_eV": {"r²SCAN+rVV10": 0.0}}, {"quantity": "reaction energy to the lowest product found", "definition": "The same equation's energy, to the lowest product of a separate search over sites and conformers, which a learned potential proposed and DFT relaxed. No path to that product was calculated. This case's series take this value. Its route or site, before it relaxed: GaCl₂ goes to a surface As atom and Cl to the other. In it As4 is bonded to Ga125, In14 and In13; As6 is bonded to Cl126, In17 and In16; Ga125 is bonded to Cl128, Cl127 and As4; Cl126 is bonded to As6.", "eV": {"r²SCAN+rVV10": -0.67, "HSE06-D3(BJ)": -0.92, "rev-vdW-DF2": -0.58, "RPBE": 0.38}, "agreement": "The slab's 3 methods with dispersion agree on the sign, and span 0.34 eV, or 51% of r²SCAN+rVV10's value. RPBE, without dispersion, has the opposite sign to r²SCAN+rVV10."}], "notes": ["No rate is given, since the barrier or the vibrations that were calculated don't support one."], "states": {"about": "All of these are r²SCAN+rVV10's, unless a key names another method. An atom's number is its place in the cell, and a bonded neighbour is any atom within about 1.3 times the sum of the covalent radii, which at a saddle can be a mere contact. Energies count from the surface before the step, with any arriving gas far away. An imaginary wavenumber is from DFT's curvature along a direction that the optimiser's model gave, so its size is a lower limit. Bader's charges are left out where their basins were doubtful, and on a slab with covalent bonds between like atoms, where their signs can mislead. Löwdin's are on another scale, and are too positive by the electrons that their orbitals miss, as their mean shows. A slab's gap and edges are those of the whole thin slab at its k-points, surface states and underside included, so they aren't the material's own. Those points omit Γ, so they can overstate even the slab's gap, and serve only to compare states. Where a molecule has no bound empty level, its LUMO is a state of its box. The dipole is the whole cell's, and is positive where its positive end is on top.", "in_order": [{"state": "the surface before the step", "is": "a minimum", "lengths_Å": {"As4–As6": 2.48}, "bonded_neighbours_Å": {"As4": "As6 2.48, In14 2.59, In13 2.71", "As6": "As4 2.48, In17 2.59, In16 2.72"}, "loewdin_charges_e": {"As4": -0.12, "As6": -0.12, "mean of all atoms": 0.03}, "gap_eV": {"r²SCAN+rVV10": 1.1, "HSE06-D3(BJ)": 1.47}, "band_edges_from_the_vacuum_eV": {"r²SCAN+rVV10": {"highest_filled": -5.26, "lowest_empty": -4.15}, "HSE06-D3(BJ)": {"highest_filled": -5.45, "lowest_empty": -3.98}}, "dipole_e_Å": -0.65}, {"state": "the arriving gas", "is": "a molecule of GaCl₃", "lengths_Å": {"Ga125–Cl126": 2.1}, "bonded_neighbours_Å": {"Ga125": "Cl126 2.10, Cl127 2.10, Cl128 2.10", "Cl126": "Ga125 2.10"}, "loewdin_charges_e": {"Ga125": 0.85, "Cl126": -0.21, "mean of all atoms": 0.05}, "homo_lumo_gap_eV": {"r²SCAN+rVV10": 5.66, "HSE06-D3(BJ)": 6.6}}, {"state": "the path's start", "is": "a minimum", "energy_eV": -1.76, "lengths_Å": {"Ga125–As4": 2.42, "Cl126–As6": 4.6, "Ga125–Cl126": 2.13, "As4–As6": 2.46}, "bonded_neighbours_Å": {"As4": "Ga125 2.42, As6 2.46, In14 2.66, In13 2.72", "As6": "As4 2.46, In17 2.60, In16 2.72", "Ga125": "Cl126 2.13, Cl128 2.19, Cl127 2.35, As4 2.42", "Cl126": "Ga125 2.13"}, "loewdin_charges_e": {"As4": -0.09, "As6": -0.1, "Ga125": 0.59, "Cl126": -0.25, "mean of all atoms": 0.03}, "gap_eV": {"r²SCAN+rVV10": 1.12, "HSE06-D3(BJ)": 1.49}, "dipole_e_Å": -1.21, "other_bonds_since_the_reactants": "In14–Cl127 formed"}, {"state": "the saddle", "is": "a saddle", "energy_eV": 0.29, "lengths_Å": {"Ga125–As4": 2.37, "Cl126–As6": 2.31, "Ga125–Cl126": 3.33, "As4–As6": 2.47}, "angles_deg": {"Cl126–Ga125–As4": 71, "As6–As4–Ga125": 88, "Ga125–Cl126–As6": 71, "As4–As6–Cl126": 91}, "imaginary_wavenumber_per_cm": 21, "bonded_neighbours_Å": {"As4": "Ga125 2.37, As6 2.47, In14 2.65, In13 2.86", "As6": "Cl126 2.31, As4 2.47, In17 2.76", "Ga125": "Cl128 2.12, Cl127 2.15, As4 2.37", "Cl126": "As6 2.31, In14 2.99"}, "loewdin_charges_e": {"As4": -0.12, "As6": 0.21, "Ga125": 0.6, "Cl126": -0.19, "mean of all atoms": 0.03}, "gap_eV": {"r²SCAN+rVV10": 1.08, "HSE06-D3(BJ)": 1.42}, "dipole_e_Å": -0.75, "other_bonds_since_the_reactants": "In14–Cl126 and In16–In17 formed, and As6–In16 parted"}, {"state": "the path's end", "is": "a minimum", "energy_eV": 0.29, "lengths_Å": {"Ga125–As4": 2.37, "Cl126–As6": 2.31, "Ga125–Cl126": 3.56, "As4–As6": 2.47}, "bonded_neighbours_Å": {"As4": "Ga125 2.37, As6 2.47, In14 2.65, In13 2.89", "As6": "Cl126 2.31, As4 2.47, In17 2.78", "Ga125": "Cl128 2.12, Cl127 2.15, As4 2.37", "Cl126": "As6 2.31, In14 2.89"}, "loewdin_charges_e": {"As4": -0.13, "As6": 0.21, "Ga125": 0.6, "Cl126": -0.18, "mean of all atoms": 0.03}, "gap_eV": {"r²SCAN+rVV10": 1.09, "HSE06-D3(BJ)": 1.43}, "dipole_e_Å": -0.74, "other_bonds_since_the_reactants": "In14–Cl126 and In16–In17 formed, and As6–In16 parted"}]}, "structures": {"about": "Positions in Å of the reacting groups and the atoms that hold them, with the vacuum along +z. The slab is periodic in its plane, so two bonded atoms may be printed a cell apart. The minima and saddles are r²SCAN+rVV10's.", "the path's start": "As4 8.53 7.48 15.90; As6 8.66 9.92 16.24; In13 6.32 6.61 14.58; In14 10.49 6.62 14.32; In16 6.53 10.51 14.66; In17 10.24 10.62 14.30; Ga125 9.93 6.43 17.58; Cl126 10.16 7.13 19.58; Cl127 11.98 6.70 16.46; Cl128 9.52 4.30 17.32", "the saddle": "As4 8.74 7.07 15.97; As6 10.09 8.95 16.82; In13 6.34 6.62 14.47; In14 10.57 6.54 14.13; In16 6.81 10.63 14.55; In17 9.70 10.48 14.56; Ga125 9.70 5.72 17.68; Cl126 12.03 7.75 16.44; Cl127 10.96 4.04 17.22; Cl128 9.43 6.07 19.75", "the path's end": "As4 8.75 7.07 15.97; As6 10.20 8.88 16.81; In13 6.34 6.63 14.45; In14 10.58 6.53 14.14; In16 6.81 10.63 14.55; In17 9.70 10.46 14.58; Ga125 9.59 5.68 17.69; Cl126 12.13 7.74 16.27; Cl127 10.99 4.10 17.26; Cl128 9.14 5.90 19.75"}, "notes_on_the_results": {"doubts": ["Another proposed path, which might be lower, came to nothing in DFT. A fragment took another site first."]}, "run_times": ["relaxations with the learned potential PET-MAD and D3(BJ) (124 atoms): 26 s on 8 vCPUs (AMD EPYC).", "search for the step's paths with the learned potential PET-MAD and D3(BJ) (128 atoms): 2,436 s on 16 vCPUs (AMD EPYC).", "r²SCAN+rVV10 relaxation in our DFT code, with the learned potential PET-MAD choosing the steps, 5 runs (124 to 128 atoms): 107 to 1,620 s each on 16 vCPUs (AMD EPYC, Intel Xeon).", "r²SCAN+rVV10 single point in our DFT code, with a search for lower electronic states, 8 runs (124 to 128 atoms): 218 to 504 s each on 16 vCPUs (AMD EPYC, Intel Xeon, Intel Xeon 6975P-C).", "r²SCAN+rVV10 relaxation of a molecule in our DFT code, with the learned potential PET-MAD choosing the steps (4 atoms): 15 s on 8 vCPUs (AMD EPYC).", "r²SCAN+rVV10 single point of a molecule in our DFT code, with a search for lower electronic states (4 atoms): 17 s on 8 vCPUs (AMD EPYC).", "r²SCAN+rVV10 search for saddles and their ends in our DFT code, with the learned potential PET-MAD choosing the steps (128 atoms): 4,416 s on 16 vCPUs (AMD EPYC).", "rev-vdW-DF2 single point of a molecule in our DFT code, with a search for lower electronic states (4 atoms): 13 s on 8 vCPUs (AMD EPYC).", "RPBE single point of a molecule in our DFT code, with a search for lower electronic states (4 atoms): 8 s on 8 vCPUs (AMD EPYC).", "HSE06-D3(BJ) single point of a molecule in our DFT code, with a search for lower electronic states (4 atoms): 15 s on 8 vCPUs (AMD EPYC).", "rev-vdW-DF2 single point in our DFT code, with a search for lower electronic states, 2 runs (124 to 128 atoms): 139 to 264 s each on 16 vCPUs (AMD EPYC, Intel Xeon 6975P-C).", "RPBE single point in our DFT code, with a search for lower electronic states, 2 runs (124 to 128 atoms): 146 to 246 s each on 16 vCPUs (AMD EPYC, Intel Xeon 6975P-C).", "HSE06-D3(BJ) single point in our DFT code, with a search for lower electronic states (124 atoms): 46 s on one H200.", "rev-vdW-DF2 single points on 3 structures in our DFT code, with a search for lower electronic states (128 atoms): 997 s on 16 vCPUs (Intel Xeon).", "RPBE single points on 3 structures in our DFT code, with a search for lower electronic states (128 atoms): 1,221 s on 16 vCPUs (Intel Xeon).", "HSE06-D3(BJ) single points on 3 structures in our DFT code, with a search for lower electronic states (128 atoms): 141 s on one H100.", "r²SCAN+rVV10 force constants by finite differences in our DFT code, 4 runs (124 to 128 atoms): 924 to 6,116 s each on 16 vCPUs (AMD EPYC, Intel Xeon).", "r²SCAN+rVV10 force constants by finite differences in our DFT code (4 atoms): 50 s on 8 vCPUs (AMD EPYC).", "search for the lowest product with the learned potential PET-MAD and D3(BJ) (128 atoms): 664 s on 16 vCPUs (AMD EPYC).", "HSE06-D3(BJ) single point in our DFT code, with a search for lower electronic states (128 atoms): 53 s on one H100."]}